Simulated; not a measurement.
{"conductor": "NbAs (TaAs type)", "space_group": "I4_1md (109)", "shape": "a free-standing wire along [100]", "atoms_in_the_bare_cut's_repeat": "Nb27As27", "nominal_diameter_nm_at_r²SCAN's_lattice": 1.87, "series": ["The wires of NbAs (TaAs type) along [100]"], "about": "The ballistic conductance counts the channels that are open along the current, with the atoms at rest. It's the most that this perfect periodic structure could pass, with ideal contacts, and isn't a resistivity: a real line conducts far less once it's longer than a mean free path, and roughness can scatter its surface's states most.", "method": "Plane-wave PAW DFT in VASP, in r²SCAN, PBEsol and RPBE, at 450 eV, with the datasets As and Nb_pv, about 11 Å of vacuum and no dipole correction. The structure is r²SCAN's, and in PBEsol and RPBE it's scaled evenly to that method's own bulk volume, without being relaxed again. The self-consistent run, which gives the work function, has a Gaussian smearing of 0.06 eV, and k-points that span 60 Å or more. In its fixed potential we took the bands and their slopes at 69 k-points in r²SCAN, on a mesh that is 3 times as fine near the Fermi level. Our own script then continued each level linearly across its cell of that mesh, found the chemical potential at 300 K, and averaged the number of open channels over the electrons' energies. The bulk's values are calculated likewise, along the same direction, with our tests' finer mesh and shorter step, which may still leave them a few per cent too high. The nominal diameter and cross-section are those of a cylinder that holds the conductor's atoms at the bulk's mean volume for an atom. The excess energy is at 0 K, over as much of the bulk crystal as its atoms make. 1 fΩ m² is 10⁻¹⁵ Ω m², and one quantum is 77.5 µS.", "structure_found_by": "Of the round cuts of about this diameter through the crystal, we took the one that breaks the fewest bonds for its girth and keeps near the formula, by a count of bonds and not by DFT. It keeps r²SCAN's bulk lattice along its axis, in the shortest repeat. PBEsol relaxed all its atoms, both as cut and from a shaken start with no symmetry. The shaken one ended no lower, to within 14 meV, so r²SCAN then relaxed the other. Longer repeats and other packings weren't searched, so it needn't be the lowest form, and a real wire might reconstruct or break up. r²SCAN's relaxation has 0.1 eV of smearing, and k-points that span 40 Å or more. With those it also tried a start with parallel moments and one with mixed signs. The cell is 0.473 eV lower with moments, so it was relaxed again with them, and the other methods start from those. Each method's final run also started from larger moments, whose state is taken, with no further relaxation, if it's over 3 meV lower. Another magnetic order may be lower still.", "tests": "Our sums gave free electrons' exact conductance within 1% in one, two and three dimensions, but they can miscount at a node or a small gap, usually upwards, unless the mesh there is very fine. Several metals' bulk conductances are within about 1% of those that a second code, our DFT code, gave by another method, and CoSi's and CuAl2's within 3%. A finer mesh moved most tested bulks' by at most about 1%. In six wires, of Cu, Ru, Mo, NiAl, CoSi and NbAs, a cutoff of 600 eV, 5 Å more vacuum or denser k-points in the self-consistent run moved r²SCAN's conductance by at most 1.3%, its excess energy by 0.2% and its work function by 0.09 eV (2%). Two other settings matter more. ", "lab_check": "The conductance hasn't been checked against measurements. The work functions missed our check, on 24 clean faces of ten elements, in films of 1.5 nm or more, against Derry, Kern and Worth's recommended values (as arXiv:1902.07811 quotes them). On average r²SCAN's were 0.28 eV (5.9%) off, PBEsol's 0.20 eV (4.2%) and RPBE's 0.41 eV (8.7%), mostly too low, where our mark was 5%. Their changes between faces were 38 to 43% off, against a mark of 35%, though about 89% had the right sign.", "doubts": ["Some of these results are doubtful; see the notes after them."], "results": {"r²SCAN": {"ballistic_conductance_along": {"[100]": {"in_quanta_of_2e2_over_h": 6.68, "per_area_of_the_cross_section_per_fOhm_m2": 0.188, "the_bulk's_per_fOhm_m2": 0.0468, "over_the_bulk's": 4.01, "quanta_with_the_chemical_potential_shifted_by_eV": {"-0.2": 6.5, "-0.1": 6.43, "+0.1": 8.44, "+0.2": 10.5}, "percent_in_the_up_spin": 59, "conductivity_over_the_bulk's_if_all_states_had_one_lifetime": 2.19}}, "density_of_states_at_the_chemical_potential_per_eV_and_atom_of_the_conductor": 0.294, "the_bulk's_density_of_states": 0.0445, "work_function_eV": 4.06, "excess_energy_eV_per_atom": 0.49, "excess_energy_per_nominal_surface_J_m2": 2.07, "moments_in_the_atoms'_spheres_muB": {"least": -0.12, "most": 0.91, "sum": 4.97}}, "PBEsol": {"lengths_scaled_by": 0.9915, "ballistic_conductance_along": {"[100]": {"in_quanta_of_2e2_over_h": 7.7, "per_area_of_the_cross_section_per_fOhm_m2": 0.22, "the_bulk's_per_fOhm_m2": 0.0501, "over_the_bulk's": 4.39, "quanta_with_the_chemical_potential_shifted_by_eV": {"-0.2": 9.89, "-0.1": 9.47, "+0.1": 9.59, "+0.2": 11.9}, "percent_in_the_up_spin": 61, "conductivity_over_the_bulk's_if_all_states_had_one_lifetime": 1.72}}, "density_of_states_at_the_chemical_potential_per_eV_and_atom_of_the_conductor": 0.484, "the_bulk's_density_of_states": 0.0483, "work_function_eV": 4.1, "excess_energy_eV_per_atom": 0.528, "excess_energy_per_nominal_surface_J_m2": 2.28, "moments_in_the_atoms'_spheres_muB": {"least": -0.03, "most": 0.64, "sum": 3.18}}, "RPBE": {"lengths_scaled_by": 1.0074, "ballistic_conductance_along": {"[100]": {"in_quanta_of_2e2_over_h": 7.49, "per_area_of_the_cross_section_per_fOhm_m2": 0.207, "the_bulk's_per_fOhm_m2": 0.0495, "over_the_bulk's": 4.19, "quanta_with_the_chemical_potential_shifted_by_eV": {"-0.2": 9.06, "-0.1": 7.44, "+0.1": 9.61, "+0.2": 11.5}, "percent_in_the_up_spin": 60, "conductivity_over_the_bulk's_if_all_states_had_one_lifetime": 1.93}}, "density_of_states_at_the_chemical_potential_per_eV_and_atom_of_the_conductor": 0.447, "the_bulk's_density_of_states": 0.0529, "work_function_eV": 3.91, "excess_energy_eV_per_atom": 0.424, "excess_energy_per_nominal_surface_J_m2": 1.77, "moments_in_the_atoms'_spheres_muB": {"least": -0.06, "most": 0.81, "sum": 4.38}}, "PBEsol+SOC": {"no_result": "It's magnetic in PBEsol, and we added spin–orbit coupling only where there are no moments."}}, "agreement_on_the_conductance_per_area": {"[100]": {"range_across_methods_as_percent_of_their_mean": 16, "it_is": "above the bulk's in every method"}}, "inside_the_wire": {"about": "In r²SCAN. The shares of the conductance along [100] weigh each state by its projections on the atoms' spheres, which favour d orbitals.", "a_bond_joins_atoms_of_the_ideal_cut_within_A": 3.16, "percent_of_the_bulk's_bonds_lost": 12, "mean_change_in_a_bond's_length_percent": 0.4, "widest_distance_across_between_nuclei_A": 17.6, "percent_of_atoms_that_lost_a_bond": 33, "percent_of_the_conductance_on_those": 53}, "structure_in_r²SCAN": {"repeat_A": [[3.4692, 0.0, 0.0]], "currents'_directions": {"[100]": [1.0, 0.0, 0.0]}, "atoms_A": [["As", 1.735, 7.2, 11.428], ["Nb", 0.0, 7.2, 13.405], ["Nb", 0.0, 8.906, 10.437], ["As", 1.735, 8.888, 14.44], ["Nb", 0.0, 5.494, 10.437], ["As", 1.735, 5.511, 14.44], ["As", 1.735, 10.555, 11.437], ["Nb", 0.0, 10.569, 13.41], ["As", 1.735, 3.845, 11.437], ["Nb", 0.0, 3.831, 13.41], ["As", 0.0, 7.2, 8.424], ["Nb", 1.735, 7.2, 16.431], ["As", 0.0, 10.69, 8.459], ["Nb", 1.735, 10.689, 16.459], ["Nb", 1.735, 8.956, 7.459], ["As", 0.0, 8.926, 17.401], ["Nb", 0.0, 12.279, 10.475], ["As", 1.735, 12.208, 14.395], ["Nb", 1.735, 5.444, 7.459], ["As", 0.0, 5.474, 17.401], ["As", 0.0, 3.71, 8.459], ["Nb", 1.735, 3.711, 16.459], ["Nb", 0.0, 2.121, 10.475], ["As", 1.735, 2.192, 14.395], ["As", 1.735, 13.889, 11.492], ["Nb", 0.0, 13.911, 13.455], ["Nb", 1.735, 12.626, 7.759], ["As", 0.0, 12.82, 17.284], ["As", 0.0, 9.049, 5.415], ["Nb", 1.735, 8.899, 19.381], ["As", 0.0, 5.351, 5.415], ["Nb", 1.735, 5.501, 19.381], ["As", 1.735, 0.511, 11.492], ["Nb", 0.0, 0.489, 13.455], ["Nb", 1.735, 1.774, 7.759], ["As", 0.0, 1.58, 17.284], ["As", 0.0, 14.381, 8.841], ["Nb", 1.735, 14.258, 15.86], ["Nb", 1.735, 7.2, 4.937], ["As", 0.0, 7.2, 20.416], ["As", 0.0, 0.019, 8.841], ["Nb", 1.735, 0.143, 15.86], ["As", 0.0, 12.578, 5.713], ["Nb", 1.735, 11.821, 18.986], ["Nb", 1.735, 10.882, 4.872], ["As", 0.0, 10.685, 20.546], ["Nb", 0.0, 15.756, 11.483], ["As", 1.735, 16.013, 13.73], ["Nb", 1.735, 3.518, 4.872], ["As", 0.0, 3.715, 20.546], ["As", 0.0, 1.822, 5.713], ["Nb", 1.735, 2.58, 18.986], ["Nb", 0.0, -1.356, 11.483], ["As", 1.735, -1.613, 13.731]], "their_moments_muB": [0.0, 0.0, -0.01, 0.0, -0.01, 0.0, 0.0, 0.0, 0.0, 0.0, 0.01, 0.0, 0.0, 0.04, -0.11, 0.0, 0.06, -0.01, -0.11, 0.0, 0.0, 0.04, 0.06, -0.01, -0.02, -0.11, 0.1, -0.02, -0.03, -0.02, -0.03, -0.02, -0.02, -0.11, 0.1, -0.02, -0.01, 0.74, 0.58, 0.0, -0.01, 0.74, -0.05, 0.05, 0.93, 0.0, 0.76, -0.03, 0.93, 0.0, -0.05, 0.05, 0.76, -0.03]}, "notes_on_the_results": {"doubts": ["An atom moved by 1.0 Å from the ideal cut, so this has partly rebuilt itself, and may no longer have the named faces or the crystal's packing.", "It has moments in r²SCAN, unlike the bulk in these runs. r²SCAN tends to overestimate a metal's moments, so they may be too large or spurious."]}, "run_times": ["r²SCAN relaxation of a bulk crystal, in VASP, 2 runs (4 atoms): 49 to 277 s each on 16 vCPUs (AMD EPYC).", "r²SCAN bands of a bulk crystal, in VASP (4 atoms): 8,225 s on 32 vCPUs (AMD EPYC).", "PBEsol relaxation of a bulk crystal, in VASP, 2 runs (4 atoms): 22 to 97 s each on 16 vCPUs (AMD EPYC, Intel Xeon).", "PBEsol bands of a bulk crystal, in VASP (4 atoms): 2,937 s on 32 vCPUs (AMD EPYC).", "RPBE relaxation of a bulk crystal, in VASP, 2 runs (4 atoms): 27 to 112 s each on 16 vCPUs (AMD EPYC, Intel Xeon).", "RPBE bands of a bulk crystal, in VASP (4 atoms): 5,113 s on 32 vCPUs (AMD EPYC).", "PBEsol bands with spin–orbit coupling of a bulk crystal, in VASP (4 atoms): 16,429 s on 32 vCPUs (AMD EPYC).", "PBEsol relaxation of a wire, in VASP, which ended unfinished, 3 runs (54 atoms): 15,171 to 15,990 s each on 32 vCPUs (AMD EPYC).", "PBEsol relaxation of a wire, in VASP, 2 runs (54 atoms): 1,247 to 13,389 s each on 32 vCPUs (AMD EPYC).", "r²SCAN relaxation of a wire, in VASP, 2 runs (54 atoms): 8,213 to 11,535 s each on 32 vCPUs (AMD EPYC, Intel Xeon).", "r²SCAN single point of a wire, in VASP, 3 runs (54 atoms): 3,733 to 9,242 s each on 32 vCPUs (AMD EPYC, Intel Xeon).", "r²SCAN relaxation of a wire, in VASP, which ended unfinished, 5 runs (54 atoms): 9,294 to 21,305 s each on 32 vCPUs (AMD EPYC, Intel Xeon).", "r²SCAN bands of a wire, in VASP (54 atoms): 27,738 s on 32 vCPUs (Intel Xeon).", "r²SCAN single point of a bulk crystal, in VASP (4 atoms): 152 s on 16 vCPUs (AMD EPYC).", "PBEsol bands of a wire, in VASP (54 atoms): 17,261 s on 32 vCPUs (Intel Xeon).", "PBEsol single point of a wire, in VASP (54 atoms): 2,389 s on 32 vCPUs (AMD EPYC).", "PBEsol single point of a bulk crystal, in VASP (4 atoms): 66 s on 16 vCPUs (Intel Xeon).", "RPBE bands of a wire, in VASP (54 atoms): 22,462 s on 32 vCPUs (Intel Xeon).", "RPBE single point of a wire, in VASP (54 atoms): 4,441 s on 32 vCPUs (Intel Xeon).", "RPBE single point of a bulk crystal, in VASP (4 atoms): 87 s on 16 vCPUs (AMD EPYC)."]}